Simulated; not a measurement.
{"formula": "Y8IrGe3Te4", "space_group": "R-3m", "property": "plasma frequency and Fermi velocity", "method": {"name": "r²SCAN+rVV10", "program": "The DFT code and BoltzTraP2 26.3.1", "known_error": "In our tests on 28 metals, its plasma frequencies missed the measured ones by 13% in the median and were mostly too high, most of all in the magnets Fe and FeSn, at 1.7 and 2.6 times the measured."}, "notes": ["BoltzTraP2 interpolated the bands from 65 irreducible k-points. The sums over the Fermi surface are at 300 K, without spin–orbit coupling. The plasma frequency is Drude's, unscreened. All electrons are taken to have one mean free path λ, which isn't calculated. Correlations that make electrons heavier are left out."], "values": {"plasma_frequency_eV": 1.62, "rms_fermi_velocity_1e5_m_per_s": 2.5, "resistivity_times_mean_free_path_1e-16_ohm_m2": 50.4}, "structure": {"cell": {"a": 8.397, "c": 21.337}, "sites": [["Y", "6c", 0, 0, 0.26], ["Y", "18h", 0.1639, 0.8361, 0.0716], ["Ir", "3a", 0, 0, 0], ["Ge", "9e", 0.5, 0, 0], ["Te", "3b", 0, 0, 0.5], ["Te", "9d", 0.5, 0, 0.5]], "relaxed_in": "r²SCAN+rVV10", "starting_structure": "a calculated one from the Alexandria database"}, "ground_state": {"method": "r²SCAN+rVV10", "program": "dft", "energy_above_hull_meV_per_atom": 50, "magnetic_order": "none"}, "notes_on_the_results": {"notes": ["On their own k-mesh, these sums have 0.43 states per eV and atom at the Fermi level.", "The resistivity times λ is 49.8 × 10⁻¹⁶ Ω m² in the ab plane and 51.7 along c, with a harmonic mean of 50.4."]}, "run_times": {"this_property": ["r²SCAN+rVV10 single point with band energies, 3 runs (16 atoms, 5×5×5 k-mesh): from 10 s (bands at 32 k-points) to 54 s (bands at 320 k-points) on 16 vCPUs, summing to 77 s.", "BoltzTraP2, band interpolation and Boltzmann transport, 2 runs (16 atoms, 6 bands): 3 s (32 irreducible k-points) and 3 s (65 irreducible k-points) on 4 vCPUs (AMD EPYC).", "Together these used 21 vCPU-minutes."]}}